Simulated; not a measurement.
{"formula": "Ti4FeN2", "space_group": "Cmcm", "property": "Mössbauer parameters", "of": {"nucleus": "57Fe"}, "method": {"name": "r²SCAN", "program": "dft", "known_error": "In our tests its isomer shifts missed 37 measured ones by 0.07 mm/s on average, and its splittings were typically a quarter off, but far more in FeSi, FeP and FeSe and where d orbitals are nearly degenerate."}, "notes": ["The parameters are for atoms at rest. Velocities are for the γ ray of 14.41 keV. The splitting has the sign of eQVzz, for the excited level's tabulated quadrupole moment Q of +160 mb (Stone, IAEA, INDC(NDS)-0833, 2021).", "The isomer shift is against α-iron, at room temperature, from the density at the nucleus by a straight line that is fitted to the measured shifts of 37 sites.", "Where the asymmetry is near 1, the signs and Vzz's axis say little."], "structure": {"cell": {"a": 2.987, "b": 10.174, "c": 10.751}, "sites": [["Ti", "4a", 0, 0, 0], ["Ti", "4c", 0, 0.4297, 0.25], ["Ti", "8f", 0, 0.269, 0.6108], ["Fe", "4c", 0, 0.1101, 0.25], ["N", "8f", 0, 0.3661, 0.0588]], "relaxed_in": "r²SCAN", "starting_structure": "a calculated one from the Alexandria database"}, "values": {"sites": {"Fe": {"isomer_shift_mm_per_s": -0.52, "quadrupole_splitting_mm_per_s": 0.98, "Vzz_1e21_V_per_m2": 5.15, "asymmetry": 0.95, "Vzz_axis": "along a"}}}, "ground_state": {"method": "r²SCAN", "program": "dft", "energy_above_hull_meV_per_atom": 58, "magnetic_order": "none"}, "notes_on_the_results": {"notes": ["By Löwdin's projections, Fe's d orbitals hold 6.96 electrons, and dxy + dx²−y² − (dxz + dyz)/2 − dz² is +0.09, with z along the axis of Vzz. These counts move charge from anions to cations, so they compare only between sites with like neighbours, and to about 0.03 electron. A positive imbalance makes Vzz more positive, but uneven p orbitals, which aren't counted, often outweigh it."]}, "run_times": {"this_property": ["r²SCAN single point with electric field gradients, 2 runs (14 atoms): 12 s (576 k-points) and 22 s (1,176 k-points) on 16 vCPUs (AMD EPYC).", "r²SCAN single point (14 atoms, 576 k-points): 14 s on 16 vCPUs (AMD EPYC).", "Together these used 13 vCPU-minutes."]}}